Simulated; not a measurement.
{"formula": "C14H13N3O3", "space_group": "Cc", "property": "Bader charges", "method": {"name": "r²SCAN+rVV10, with Bader's analysis of the density", "program": "our DFT code", "known_error": "In our tests on over 100 crystals, our DFT code's and VASP's mean charges of an element differed by 0.01 e in the median, and by about 0.3 e at most, in perchlorates, where our DFT code's match a calculation with all the electrons."}, "notes": ["Sites are numbered by element in the order of the structure's list, and are given only where an element's atoms differ by 0.05 e or more.", "A Bader charge is not an oxidation state: in a salt it's usually smaller, and in an alloy it also counts how the atoms share the space.", "Our own script averages the atoms' charges, and gives any maximum of the density on a bond between two like atoms of a non-metal or metalloid to those atoms."], "caution": "The crystal's structure or ground state is in some doubt; see the notes after the results.", "structure": {"cell": {"a": 14.575, "b": 12.156, "c": 7.421, "beta": 115.05}, "sites": [["C", "4a", 0, 0.0246, 0], ["C", "4a", 0.0087, 0.1991, 0.8597], ["C", "4a", 0.0292, 0.2663, 0.3904], ["C", "4a", 0.0564, 0.3773, 0.4016], ["C", "4a", 0.0964, 0.0451, 0.1467], ["C", "4a", 0.1041, 0.2132, 0.013], ["C", "4a", 0.1539, 0.4088, 0.553], ["C", "4a", 0.3375, 0.0968, 0.0132], ["C", "4a", 0.3521, 0.408, 0.1842], ["C", "4a", 0.3743, 0.1975, 0.5999], ["C", "4a", 0.3984, 0.0839, 0.6171], ["C", "4a", 0.4397, 0.2701, 0.7403], ["C", "4a", 0.454, 0.396, 0.3538], ["C", "4a", 0.4895, 0.0477, 0.7638], ["H", "4a", 0.0099, 0.4615, 0.7776], ["H", "4a", 0.0806, 0.2086, 0.497], ["H", "4a", 0.1344, -0.0142, 0.2641], ["H", "4a", 0.1477, 0.2875, 0.0241], ["H", "4a", 0.1927, 0.3492, 0.6714], ["H", "4a", 0.2457, 0.1821, 0.3547], ["H", "4a", 0.2716, 0.1346, 0.8959], ["H", "4a", 0.3081, 0.4672, 0.8257], ["H", "4a", 0.3396, 0.1184, 0.1579], ["H", "4a", 0.4053, 0.1259, 0.0009], ["H", "4a", 0.4179, 0.3557, 0.7255], ["H", "4a", 0.4634, 0.4474, 1.0014], ["H", "4a", 0.4759, 0.2393, 0.2451], ["O", "4a", 0.2901, 0.2378, 0.4557], ["O", "4a", 0.3257, 0.0191, 0.4828], ["O", "4a", 0.3298, 0.3526, 0.0312], ["N", "4a", 0.1473, 0.1375, 0.1549], ["N", "4a", 0.1962, 0.4991, 0.0469], ["N", "4a", 0.2894, 0.4843, 0.2022]], "relaxed_in": "r²SCAN+rVV10", "starting_structure": "a measured one from the Crystallography Open Database"}, "values": {"mean_charges_e": {"C": 0.34, "H": 0.14, "O": -1.21, "N": -1.0}, "charges_of_unlike_sites_e": {"C1": -0.05, "C2": -0.02, "C3": -0.04, "C4": 0.01, "C5": 0.56, "C6": 0.54, "C7": 0.68, "C8": 0.45, "C9": 1.51, "C10": 0.61, "C11": 0.53, "C12": 0.0, "C13": -0.03, "C14": -0.01, "H1": 0.07, "H2": 0.04, "H3": 0.08, "H4": 0.12, "H5": 0.08, "H6": 0.64, "H7": 0.04, "H8": 0.49, "H9": 0.05, "H10": 0.05, "H11": 0.05, "H12": 0.09, "H13": 0.1, "O1": -1.23, "O2": -1.16, "O3": -1.23, "N1": -1.31, "N2": -0.79, "N3": -0.91}, "mean_basin_volumes_Å3": {"C": 9.5, "H": 5.6, "O": 15.9, "N": 14.1}}, "ground_state": {"method": "r²SCAN+rVV10", "program": "our DFT code", "energy_above_hull_meV_per_atom": 256, "magnetic_order": "none"}, "notes_on_the_results": {"notes": ["The remaining notes are on the crystal's structure and ground state.", "Its volume ends 7% smaller than in the measured structure from which it began. The calculation leaves out thermal and zero-point expansion.", "In our tests on crystals of molecules, so narrow a gap in r²SCAN+rVV10 was typically 25 to 40% narrower than HSE06's, which may itself be too narrow."]}, "run_times": {"this_property": ["Our DFT code, r²SCAN+rVV10 single point with Bader charges (66 atoms, 75 k-points): 32 s on 16 vCPUs (AMD EPYC)."]}}